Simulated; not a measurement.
{"formula": "Ba4RhSbO8", "space_group": "Cmmm", "property": "point defect", "of": {"defect": "Sb vacancy"}, "method": {"name": "DD-RSH-CAM supercell at one k-point, with the atoms held where r²SCAN left them after a search in PBEsol, and corrected for its size", "program": "VASP 6.6.1, with our DFT code for the band gap and the permittivities, and pydefect 0.10.1 for the correction"}, "notes": ["Charges from +1 to −5 were calculated, in a supercell of 84 atoms whose images lie 11.5 Å apart. There, at one mean-value k-point, away from Γ, VASP relaxed 45 defect structures with PBEsol, and then, with r²SCAN, the best at each charge that the defect held. A relaxation stops, often at its first step in the second functional, once it is predicted to gain under 4 meV more in the first or 8 meV in the second, and that gain is counted. One that runs out of steps may have up to 50 meV left. The size correction (after Kumagai and Oba) uses a static permittivity of 12.8 to 15.8 by axis.", "Each charge's spin was chosen at a k-point that splits degenerate levels, and in PBEsol unless another came close there, so a higher one may be the true one. Only the nearest neighbours are listed, so longer bonds may be left out."], "caution": "Some of these results are doubtful; see the notes after them.", "structure": {"cell": {"a": 5.76, "b": 13.321, "c": 5.76}, "sites": [["Ba", "4i", 0, 0.3535, 0], ["Ba", "4j", 0, 0.144, 0.5], ["Rh", "2a", 0, 0, 0], ["Sb", "2c", 0.5, 0, 0.5], ["O", "4i", 0, 0.158, 0], ["O", "4j", 0, 0.3509, 0.5], ["O", "8o", 0.2535, 0, 0.2576]], "relaxed_in": "r²SCAN", "starting_structure": "a guess, made by putting other elements into another crystal's structure, and relaxing or resizing it with learned potentials"}, "values": {"host_band_gap_eV": 3.38, "stable_charges": [0, -1, -5], "further_charges_may_be_stable": true, "transition_levels": [{"charges": "0/-1", "above_valence_band_eV": null, "below_conduction_band_eV": null}, {"charges": "-1/-5", "above_valence_band_eV": 2.28, "below_conduction_band_eV": 1.09}]}, "ground_state": {"method": "r²SCAN", "program": "our DFT code", "energy_above_hull_meV_per_atom": 0, "magnetic_order": "none"}, "notes_on_the_results": {"notes": ["VASP then ran DD-RSH-CAM on six of the defect's structures and on the perfect cell, with the atoms held. Those are the states that were stable in r²SCAN or might become so, and the hybrid hasn't tested any other charge. The valence-band top is the perfect cell's highest level, moved by r²SCAN's step from its k-point to the true top, and the gap of 3.4 eV is DD-RSH-CAM's by our DFT code. These values leave out spin–orbit coupling, which narrows the ground state's gap by 0.02 eV. DD-RSH-CAM's share of exact exchange falls from 100% at short range to 22% at long range, which is the inverse of the crystal's electronic permittivity, and is half way between at 0.3 Å. Where a band edge is made of d levels whose shell isn't full, DD-RSH-CAM's gap can be far too wide: by 1 to 3 eV in the monoxides from MnO to NiO (Liu et al., 2020, J. Phys.: Condens. Matter 32, 015502). In our tests it is 0.7 eV too wide in TiO₂, whose shell is empty, and in LiCoO₂, whose cobalt has no moment, it is 6.5 eV where HSE06 gives 4.2.", "A carrier that is widely spread in r²SCAN isn't shown to be localised in the hybrid. In so small a cell its exchange with itself and the size correction then make its level too deep, so that isn't settled. In our tests such acceptors came out 0.15 to 0.35 eV deeper than measured.", "As the Fermi level rises through the gap, the defect's charge goes from 0 to −1, then −5. (0/−1) isn't settled, and came out 0.36 eV above the valence-band top and 3.02 eV below the conduction-band bottom. (−1/−5) lies 2.28 eV above the valence-band top and 1.09 eV below the conduction-band bottom. It takes more than one electron at once (negative U), and there the charge −2 lies 0.07 eV higher, −3 lies 0.16 eV higher and −4 lies 0.15 eV higher. No positive state was found to be stable in the gap.", "Counting from the valence-band top, the study from r²SCAN's energies, in HSE06's gap of 1.8 eV, has (0/−1) not settled; (−1/−2) at 1.48 eV; (−2/−3) at 1.79 eV. That puts (−1/−2) 0.36 eV and (−2/−3) 0.06 eV below HSE06's conduction-band bottom. Not all of that study's levels are settled.", "At a charge of −5, its 6 nearest O (at first 1.99 Å away) move by 0.2 to 0.5 Å outwards. At a charge of −1, with four unpaired electrons and 67% of the atoms' spin on four Rh, its 6 nearest O (at first 1.99 Å away) move about 0.3 Å outwards. At a charge of 0, with one unpaired electron and 68% of the atoms' spin on three Rh, one O atom nearby moves 1.1 Å, and then has 1 O at 1.52 Å.", "At a charge of −4, DD-RSH-CAM leaves a force of 3.0 eV/Å, net of any in the perfect cell, on an atom of a localised state that misses being stable by 0.15 eV, so that state might gain up to some tenths of an eV by relaxing.", "At a charge of −3 or above, the vacancy's holes can bond the anions around it in many ways. So further starting structures brought those anions together, or moved one towards the empty site. The most promising new structures, if any, were also relaxed in r²SCAN, and count where it finds them clearly lower. A still lower one isn't ruled out. This method has missed carriers that trap themselves on low-spin Co in its oxides, so it may miss one on Rh here, and a level near a band edge may in truth be deeper. At a charge of −5 the correction for the cell's size is 4.3 eV. It takes the charge as a point, and hasn't been tested here at so high a charge, so what rests on that state is less sure than usual.", "The study in r²SCAN has these doubts, which the hybrid hasn't tested. With the Fermi level at the conduction-band bottom, Rh on Sb's site and a distant vacancy of Rh together cost 0.9 eV less, so there this vacancy may turn into such a pair.", "The remaining notes are on the crystal's structure and ground state.", "In our tests on compounds of Rh, Ir, Pd, Pt or Au with oxygen or a halogen, so narrow a gap in r²SCAN was typically 45 to 65% narrower than HSE06's, which may itself be too wide."], "on_the_method": {"known_error": "This sort of defect wasn't checked systematically, but donors' levels deeper than 0.1 eV were 0.4 eV from measured ones on average, and anion vacancies' 0.2 eV."}}, "run_times": {"this_property": ["Our DFT code, r²SCAN DFPT permittivity and Born charges with their ground state (14 atoms, 200 k-points, further k-points of its own for the field's response): 73 s on 16 vCPUs (AMD EPYC).", "Our DFT code, RPA@r²SCAN dielectric matrix at one q-point with its ground state (14 atoms, 4 k-points, 922 empty bands, 150 eV screening cutoff): 37 s on 16 vCPUs (Intel Xeon).", "Our DFT code, DD-RSH-CAM single point (14 atoms, 90 k-points): 96 s on 16 vCPUs (Intel Xeon).", "Our DFT code, DD-RSH-CAM's screened stand-in single point with band energies (14 atoms, 90 k-points, bands at 4 k-points): 2.8 min on 16 vCPUs (Intel Xeon).", "Our DFT code, r²SCAN single point (14 atoms, 48 k-points): 5 s on 4 vCPUs (AMD EPYC).", "Our DFT code, HSE06 single point with band energies (14 atoms, 90 k-points, bands at 4 k-points): 2.3 min on 16 vCPUs (Intel Xeon).", "Our DFT code, r²SCAN single point with band energies (14 atoms, 90 k-points, bands at 4 k-points): 10 s on 4 vCPUs (AMD EPYC).", "Our DFT code, r²SCAN DFPT Γ-point phonons, permittivity and Born charges with their ground state (14 atoms, 200 k-points, further k-points of its own for the field's response): 98 s on 16 vCPUs (AMD EPYC).", "pydefect, finite-size charge corrections, 55 runs: 1 to 4 s each on 4 vCPUs, summing to 2.0 min.", "Its runs, timed or not, include those on the perfect crystal, and the semilocal search for the defect's structures."]}}